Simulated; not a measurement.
{"formula": "Dy3BiO7", "space_group": "Cmcm", "property": "relaxed structure and formation energy", "method": {"name": "r²SCAN", "program": "our DFT code", "known_error": "On compounds of trivalent lanthanides with 4f in the core in our tests, it missed measured volumes by 1.5% and five formation enthalpies by 0.1 eV per atom on average. Its competing phases and elements may have used any of our builds. Put on one zero, their energies agreed within 0.13 meV per atom in nine of ten, but about one magnetic run in fifty ended in another state."}, "notes": ["A learned potential took the relaxation's first steps, and DFT finished it. No distortion of lower symmetry was looked for, except any that an order of spins or orbitals brings, so the crystal may be unstable against one.", "The values with spin–orbit coupling rest on a further run, with no atom moved. All the others leave it out. In our tests on four compounds of Pb, formation energies lay 0.12 eV per atom below measured enthalpies on average without the coupling, and 0.03 below with it.", "The hull is built from a list of measured and predicted phases of these elements, in the same method. Most of those were relaxed by a learned potential and then loosely by DFT, which in a few left the potential's cell as it was.", "A label such as Dy1 counts that element's sites, in the structure's order.", "Dy is calculated as trivalent, with its 4f electrons held in the core, so their moment and levels are left out. Its PAW file is pslibrary's, regenerated with an added f projector that was set by agreement with VASP.", "Holding 4f in the core leaves false steps in formation energy from one lanthanide to the next. In our tests against measurement, and relative to La₂O₃, the sesquioxides in plain r²SCAN are bound too weakly by 0.4 eV for each Pr, 0.25 for Nd and 0.1 for Sm, and too strongly by up to 0.1 for Tb to Er and 0.2 for Tm. Gd's and Lu's, with 4f in the valence, are 0.15 and 0.2 too weak on that scale. The steps are smaller in alloys. The energy above the hull mostly cancels these steps. A frozen 4f shell overstates the lanthanides' contraction. In our r²SCAN tests against measured cells, insulators' volumes were typically 2% too large with Pr or Nd and 1 to 2% too small with Dy to Tm, against 0.5% too large with Y, La or Lu.", "The gap in r²SCAN is typically 20 to 30% too narrow, by our tests.", "Its values with spin–orbit coupling are our DFT code's without it, plus the changes that VASP finds in r²SCAN, since our DFT code can't add it with our PAW files that hold 4f electrons in the core."], "structure": {"cell": {"a": 7.508, "b": 10.621, "c": 7.593}, "sites": [["Dy", "4a", 0, 0, 0], ["Dy", "8g", 0.2335, 0.2647, 0.25], ["Bi", "4b", 0, 0.5, 0], ["O", "4c", 0, 0.1364, 0.25], ["O", "4c", 0, 0.4158, 0.25], ["O", "4c", 0, 0.8686, 0.25], ["O", "16h", 0.2079, 0.3737, 0.5301]], "relaxed_in": "r²SCAN", "before_relaxation": {"source": "a calculated one from the Alexandria database", "space_group": "Cmcm", "cell": {"a": 7.587, "b": 10.737, "c": 7.679}, "sites": [["Dy", "4a", 0, 0, 0], ["Dy", "8g", 0.2337, 0.2644, 0.25], ["Bi", "4b", 0, 0.5, 0], ["O", "4c", 0, 0.1368, 0.25], ["O", "4c", 0, 0.413, 0.25], ["O", "4c", 0, 0.8684, 0.25], ["O", "16h", 0.2105, 0.3731, 0.53]]}}, "values": {"formation_energy_eV_per_atom": -3.014, "energy_above_hull_meV_per_atom": 13, "band_gap_eV": 1.79, "gap_is_direct": false, "least_direct_gap_eV": 2.06, "density_g_per_cm3": 8.87, "volume_Å3_per_atom": 13.76, "magnetic_order_without_4f_moments": "none", "formation_energy_with_spin_orbit_eV_per_atom": -2.971, "band_gap_with_spin_orbit_eV": 1.81, "least_direct_gap_with_spin_orbit_eV": 2.07, "dimensions_of_bonding": 3, "is_polar": false, "nearest_neighbours_Å": {"Bi–O": 2.07, "Dy–O": 2.22}, "neighbours": {"Dy1": "8 O (2 at 2.36, 2 at 2.39 and 4 at 2.58 Å) [DyO₈ cube]", "Dy2": "7 O at 2.22 to 2.43 Å", "Bi": "6 O (4 at 2.07 and 2 at 2.10 Å) [BiO₆ octahedron, angles 80 to 100°]", "O1 and O3": "4 Dy at 2.22 to 2.39 Å", "O2": "2 Bi at 2.10 Å (130° apart) and 2 Dy at 2.38 Å", "O4": "1 Bi at 2.07 Å and 3 Dy (1 at 2.27, 1 at 2.43 and 1 at 2.58 Å)"}, "shortest_distances_of_other_pairs_Å": {"Dy–Dy": 3.51, "Dy–Bi": 3.59, "Bi–Bi": 3.8}, "lowest_mixture_of_other_formulas": [{"formula": "DyBiO4", "space_group": "C2/c", "share_of_atoms": 0.545, "formation_energy_eV_per_atom": -2.226, "structure_is_by_analogy": true}, {"formula": "Dy2O3", "space_group": "Ia-3", "share_of_atoms": 0.455, "formation_energy_eV_per_atom": -3.911, "structure_is_from": "the Materials Project"}], "energy_above_that_mixture_meV_per_atom": -22}, "notes_on_the_results": {"notes": ["Through its 8 O, Dy1 shares edges with 10 Dy and 2 Bi. Through its 7 O, Dy2 shares edges with 7 Dy and 2 Bi, and corners with 1 Dy and 2 Bi. Through its 6 O, Bi shares edges with 6 Dy, and corners with 4 Dy and 2 Bi (Bi–O–Bi 130°).", "The formation energy is relative to hcp Dy (taken without spin, though weak 5d moments would lower that metal by about 20 meV per atom in r²SCAN with 4f frozen), rhombohedral Bi and O₂ molecules.", "The crystal lies 13 meV per atom above another structure of this formula, one built by analogy with a form of Er₃TaO₇, in space group P-1. That structure has a formation energy of −3.027 eV per atom and 13.8 Å³ per atom, and is listed with 22 atoms in its primitive cell. On its own mesh of k-points, that structure's gap is 2.0 eV in r²SCAN.", "The relaxed crystal is itself among the listed phases, one from Alexandria.", "No moments survive from a start with parallel spins.", "The band gap is indirect, from the zone-boundary point k = (0, 1, 0) to Γ. The least direct gap lies at a point near k = (0, 0.11, 0). Here k is in the reciprocal axes of the conventional cell.", "In VASP's r²SCAN, the gap with spin–orbit coupling is 1.81 eV, against 1.80 eV without it."]}, "run_times": {"relaxation_and_ground_state": ["The learned potential PET-OMat, first guess at the structure, which DFT may not use (22 atoms): 11 s on 4 vCPUs (AMD EPYC).", "Our DFT code, r²SCAN single point, 2 runs (22 atoms): 10 s (36 k-points, spin-polarised) and 30 s (128 k-points) on 4 vCPUs.", "Our DFT code, r²SCAN relaxation (22 atoms, 36 k-points, 5 steps): 8 s on 16 vCPUs (AMD EPYC).", "Our DFT code, r²SCAN single point with band energies, 3 runs (22 atoms, 36 k-points): from 9 s (bands at 8 k-points) to 19 s (bands at 53 k-points) on 4 vCPUs, summing to 38 s."]}}